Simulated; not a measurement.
{"material": "amorphous Zr₀.₇Ti₀.₃O₁.₇₁N₀.₁₉ on 4H-SiC", "family": "amorphous insulators on GaN and silicon carbide", "design": {"channel": "4H-SiC", "host": "Zr", "guest": "Ti", "share": 0.3, "nitrogen": 0.1}, "what": "one cell of amorphous Zr₀.₇Ti₀.₃O₁.₇₁N₀.₁₉", "formula": "Ti10Zr24N6O59", "method": "Quenched from the melt with the learned potential PET-MAD, which also gave the vibrations, and relaxed with its cell in r²SCAN (our DFT code). The gap with vibrations is from one snapshot, so its difference from the gap at rest is noisy. A gap is at Γ. It passes over one filled level for every 20 anions, and up to as many empty ones that are spread over fewer than ten atoms. The optical permittivity is from r²SCAN in VASP.", "check_against_measurements": {"summary": "Barriers for holes were compared with 18 photoemission values from three groups, mostly of simple oxides on GaN. A change of insulator within one group's values was 0.63 eV off, against 1.03 eV for predicting no change, but among the metal oxides alone it was hardly better than predicting no change. Barriers for electrons failed the same check (1.6 eV off, no better than no change), and oxynitrides, the interface's own dipole and the other properties are unchecked.", "properties": {"barrier for holes": {"bar": "missed, with an error in a change of 0.63 eV, where 0.5 was allowed and predicting no change gives 1.03", "least_change_taken_as_resolved": "0.65 eV"}}, "failed": {"barrier for electrons": "an error in a change of 1.63 eV, against a bar of 0.50 and 1.60 for predicting no change"}}, "known_limit": "Against 12 measured cases on GaN and SiC, ten of this method's conduction edges were within about 0.8 eV, as often high as low. MgO's was about 3 eV too low, and that of an oxide of Al and Ti 1.5 eV too high. So a change in the barrier for electrons between insulators was no better than predicting none.", "caveats": ["By our own rule, a cell is partly crystallised if its cations' strongest Bragg peak is over half a perfect crystal's. Glassy ones have 0.15 to 0.4 of it, and some lie between.", "The hybrid's gaps of these glasses can miss those of real films by about 2 eV either way. Silica's is 9.9 eV against a measured 8.9 (Afanas'ev and Stesmans, 2000), and MgO's barriers on GaN are 2.3 eV for holes and 0.1 for electrons, against a measured 1.2 and 2.8 (Supardan and colleagues, 2019)."], "quench_ps": 13.8, "partly_crystallised": false, "density_g_cm3": 4.847, "optical_permittivity_zz": 4.885, "gap_ev": {"r2scan": 3.398, "hse06": 4.385, "dielectric_dependent_pbe0": 4.744, "dielectric_dependent_pbe0_with_vibrations": 4.508}, "cations": {"Ti": {"anions_around": 5.5, "median_bond_angstrom": 1.938}, "Zr": {"anions_around": 6.333, "median_bond_angstrom": 2.131}}, "largest_force_left_ev_angstrom": 0.056, "structure_from_learned_potential": {"lattice_angstrom": [[10.791, 0.0, 0.0], [0.0, 10.791, 0.0], [0.0, 0.0, 10.791]], "sites_fractional": [["O", 0.2541, 0.8656, 0.649], ["Ti", 0.4346, 0.8354, 0.5775], ["Zr", 0.2927, 0.2485, 0.5488], ["Zr", 0.9486, 0.5655, 0.3352], ["O", 0.8208, 0.6778, 0.2472], ["O", 0.3541, 0.6238, 0.2087], ["O", 0.9497, 0.3941, 0.2941], ["Zr", 0.1524, 0.7448, 0.5308], ["Ti", 0.5577, 0.6919, 0.8308], ["Zr", 0.924, 0.1118, 0.0998], ["O", 0.2517, 0.7494, 0.999], ["O", 0.7498, 0.3716, 0.8162], ["Zr", 0.5202, 0.0888, 0.7833], ["Zr", 0.1598, 0.7349, 0.8314], ["O", 0.4406, 0.7036, 0.7001], ["O", 0.7668, 0.9991, 0.5092], ["O", 0.1214, 0.3307, 0.4963], ["O", 0.8115, 0.8546, 0.7501], ["Zr", 0.8499, 0.1675, 0.4897], ["N", 0.7502, 0.8444, 0.0426], ["Zr", 0.9104, 0.7667, 0.1034], ["Ti", 0.3677, 0.5395, 0.6415], ["O", 0.6136, 0.0394, 0.9938], ["O", 0.0454, 0.9254, 0.5134], ["N", 0.4445, 0.8576, 0.1258], ["O", 0.5915, 0.8517, 0.8359], ["O", 0.5049, 0.995, 0.6118], ["O", 0.2431, 0.9614, 0.2137], ["O", 0.1538, 0.9304, 0.8763], ["Zr", 0.0074, 0.4249, 0.9421], ["N", 0.5495, 0.0748, 0.2388], ["O", 0.0214, 0.3408, 0.777], ["Zr", 0.7611, 0.4745, 0.6405], ["O", 0.7069, 0.1056, 0.7753], ["O", 0.3907, 0.993, 0.8673], ["O", 0.3771, 0.4283, 0.4938], ["O", 0.9442, 0.0811, 0.6638], ["Zr", 0.358, 0.114, 0.2766], ["O", 0.5814, 0.779, 0.5178], ["O", 0.1152, 0.4065, 0.0982], ["N", 0.2109, 0.6136, 0.6721], ["O", 0.6507, 0.3996, 0.0607], ["Zr", 0.1209, 0.9952, 0.7035], ["O", 0.4408, 0.1925, 0.4389], ["O", 0.8466, 0.7691, 0.4925], ["O", 0.2407, 0.2777, 0.9077], ["Ti", 0.7091, 0.4932, 0.9311], ["O", 0.2153, 0.1367, 0.6707], ["O", 0.1541, 0.794, 0.3454], ["Ti", 0.8761, 0.6985, 0.7962], ["O", 0.3403, 0.7164, 0.4743], ["N", 0.7087, 0.6176, 0.7823], ["Zr", 0.0908, 0.4573, 0.6384], ["O", 0.0237, 0.7889, 0.6931], ["O", 0.4443, 0.494, 0.795], ["O", 0.886, 0.0429, 0.9245], ["O", 0.5053, 0.2476, 0.9155], ["O", 0.4124, 0.9365, 0.4016], ["O", 0.7643, 0.174, 0.1488], ["Zr", 0.3063, 0.9446, 0.0158], ["O", 0.5704, 0.608, 0.9889], ["O", 0.9186, 0.2654, 0.9776], ["O", 0.6525, 0.8656, 0.3054], ["O", 0.4367, 0.2355, 0.6941], ["O", 0.9836, 0.745, 0.9243], ["Zr", 0.5932, 0.2095, 0.0956], ["Zr", 0.0892, 0.2738, 0.311], ["Zr", 0.2135, 0.5787, 0.0883], ["Zr", 0.0842, 0.9791, 0.3304], ["O", 0.8629, 0.5479, 0.976], ["Ti", 0.8791, 0.8914, 0.591], ["Zr", 0.5907, 0.0232, 0.4235], ["O", 0.1429, 0.5573, 0.9084], ["Ti", 0.3858, 0.3352, 0.8291], ["O", 0.8, 0.5419, 0.461], ["Ti", 0.2464, 0.2801, 0.0739], ["O", 0.1024, 0.1727, 0.1351], ["Ti", 0.736, 0.9425, 0.9055], ["O", 0.2729, 0.2898, 0.258], ["O", 0.6758, 0.2135, 0.4388], ["Zr", 0.8646, 0.2047, 0.799], ["N", 0.9582, 0.1311, 0.3386], ["O", 0.2635, 0.3891, 0.689], ["O", 0.9787, 0.9279, 0.1703], ["O", 0.5781, 0.5512, 0.3205], ["O", 0.5945, 0.4577, 0.5759], ["O", 0.8552, 0.3122, 0.6085], ["Zr", 0.6894, 0.6937, 0.3932], ["O", 0.5132, 0.332, 0.2319], ["O", 0.0526, 0.6346, 0.1761], ["O", 0.9363, 0.5618, 0.7107], ["Zr", 0.5066, 0.5068, 0.1471], ["Zr", 0.5413, 0.3653, 0.4206], ["Ti", 0.5978, 0.9235, 0.1454], ["O", 0.2033, 0.1147, 0.4019], ["O", 0.3524, 0.4347, 0.0562], ["O", 0.063, 0.5807, 0.4805], ["O", 0.3533, 0.1368, 0.0856], ["Zr", 0.3389, 0.8, 0.2889]]}, "structure_after_r2scan": {"lattice_angstrom": [[11.291, 0.356, 0.001], [0.356, 10.763, -0.172], [0.001, -0.172, 10.434]], "sites_fractional": [["O", 0.2662, 0.8917, 0.6167], ["Ti", 0.4345, 0.8434, 0.5803], ["Zr", 0.2921, 0.2435, 0.5711], ["Zr", 0.948, 0.5822, 0.35], ["O", 0.8173, 0.6722, 0.2368], ["O", 0.3338, 0.6042, 0.2152], ["O", 0.9636, 0.4056, 0.3131], ["Zr", 0.1718, 0.7456, 0.5276], ["Ti", 0.5652, 0.7201, 0.8328], ["Zr", 0.9209, 0.1173, 0.1108], ["O", 0.2439, 0.7375, 0.0053], ["O", 0.7437, 0.3763, 0.8129], ["Zr", 0.522, 0.084, 0.7992], ["Zr", 0.1405, 0.733, 0.8423], ["O", 0.4507, 0.7128, 0.7065], ["O", 0.7778, 0.9837, 0.5084], ["O", 0.1318, 0.3383, 0.5092], ["O", 0.8244, 0.8423, 0.7434], ["Zr", 0.8464, 0.1515, 0.4859], ["N", 0.7481, 0.8355, 0.0241], ["Zr", 0.9059, 0.7672, 0.1075], ["Ti", 0.3717, 0.5401, 0.6507], ["O", 0.6202, 0.0431, 0.9943], ["O", 0.048, 0.9265, 0.4989], ["N", 0.4566, 0.8484, 0.1148], ["O", 0.6058, 0.8761, 0.8121], ["O", 0.5025, 0.0012, 0.6135], ["O", 0.2523, 0.9448, 0.2089], ["O", 0.1616, 0.9278, 0.8719], ["Zr", 0.9987, 0.4232, 0.9533], ["N", 0.5427, 0.0806, 0.237], ["O", 0.0101, 0.3543, 0.777], ["Zr", 0.757, 0.4733, 0.6289], ["O", 0.7052, 0.114, 0.7758], ["O", 0.3981, 0.9771, 0.861], ["O", 0.3782, 0.4194, 0.5102], ["O", 0.9439, 0.0801, 0.6639], ["Zr", 0.3579, 0.0919, 0.2782], ["O", 0.5913, 0.8008, 0.5131], ["O", 0.1171, 0.4006, 0.1049], ["N", 0.2208, 0.626, 0.6844], ["O", 0.643, 0.4054, 0.0575], ["Zr", 0.1226, 0.998, 0.6951], ["O", 0.4319, 0.1785, 0.4481], ["O", 0.8773, 0.7573, 0.4696], ["O", 0.2394, 0.2751, 0.9106], ["Ti", 0.701, 0.4994, 0.9316], ["O", 0.2006, 0.1471, 0.6855], ["O", 0.1774, 0.7873, 0.339], ["Ti", 0.8554, 0.6844, 0.8101], ["O", 0.3588, 0.7098, 0.4782], ["N", 0.6997, 0.6204, 0.7769], ["Zr", 0.0993, 0.4705, 0.654], ["O", 0.0474, 0.8064, 0.684], ["O", 0.4491, 0.4846, 0.7913], ["O", 0.8805, 0.0431, 0.9286], ["O", 0.4969, 0.2423, 0.9367], ["O", 0.4221, 0.9284, 0.3949], ["O", 0.7623, 0.1798, 0.16], ["Zr", 0.309, 0.9287, 0.0068], ["O", 0.5653, 0.6175, 0.9829], ["O", 0.9159, 0.2664, 0.9832], ["O", 0.6671, 0.8784, 0.2936], ["O", 0.4273, 0.2293, 0.7122], ["O", 0.9743, 0.7463, 0.9253], ["Zr", 0.5972, 0.214, 0.1079], ["Zr", 0.0925, 0.2734, 0.3255], ["Zr", 0.2044, 0.5682, 0.0901], ["Zr", 0.0966, 0.9738, 0.3196], ["O", 0.8527, 0.5556, 0.9677], ["Ti", 0.8973, 0.8761, 0.5813], ["Zr", 0.5938, 0.0093, 0.4335], ["O", 0.1225, 0.5495, 0.9061], ["Ti", 0.3788, 0.3442, 0.8543], ["O", 0.787, 0.551, 0.4546], ["Ti", 0.228, 0.2496, 0.0776], ["O", 0.0991, 0.1608, 0.1349], ["Ti", 0.7471, 0.9457, 0.8949], ["O", 0.2723, 0.276, 0.2546], ["O", 0.6686, 0.19, 0.4466], ["Zr", 0.8543, 0.2043, 0.7984], ["N", 0.9645, 0.1371, 0.3359], ["O", 0.2627, 0.3974, 0.7076], ["O", 0.9749, 0.9276, 0.1717], ["O", 0.5492, 0.6383, 0.2803], ["O", 0.6008, 0.4488, 0.5609], ["O", 0.8435, 0.3021, 0.6035], ["Zr", 0.6845, 0.7028, 0.3773], ["O", 0.522, 0.3604, 0.2467], ["O", 0.0422, 0.6355, 0.1804], ["O", 0.9253, 0.5736, 0.6987], ["Zr", 0.4956, 0.5199, 0.136], ["Zr", 0.5306, 0.332, 0.4347], ["Ti", 0.5963, 0.924, 0.1336], ["O", 0.2027, 0.109, 0.4033], ["O", 0.3551, 0.4468, 0.0298], ["O", 0.0748, 0.5878, 0.4887], ["O", 0.3363, 0.1107, 0.0802], ["Zr", 0.3586, 0.7806, 0.2857]]}, "run_times": ["r²SCAN and HSE06 on the channel's crystal in our DFT code (8 atoms): 8 s on 16 vCPUs (Intel Xeon).", "melt, quench and vibrations of the glass with PET-MAD, 6 runs (99 atoms): 1,753 to 3,005 s each on 4 vCPUs (AMD EPYC).", "r²SCAN relaxation of the glass in our DFT code, 6 runs (99 atoms): 328 to 1,678 s each on 16 vCPUs (Intel Xeon).", "levels of the glass in our DFT code, once with HSE06 and twice with dielectric-dependent PBE0, 6 runs (99 atoms): 212 to 726 s each on 16 vCPUs (AMD EPYC, Intel Xeon).", "melt and quench of the insulator on the channel with PET-MAD, 10 runs (275 atoms): 1,166 to 2,054 s each on 16 vCPUs (AMD EPYC, Intel Xeon).", "r²SCAN relaxation of the stack in our DFT code, 10 runs (371 atoms): 227 to 469 s each on 16 vCPUs (AMD EPYC, Intel Xeon)."]}